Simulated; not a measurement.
{"series": "interstitial H in a stack of amorphous HfO₂ on amorphous InGaZn₄O₇, by its depth at interface 2, amorphous InGaZn₄O₇ over amorphous HfO₂", "what_changes": "its depth, and with it the local bonds and strain, and the potential of any built-in field, which in a glass is an accident of this small cell", "about": "These values are gathered from the members' own records, and the series may have further members that aren't given here. A pair of members is compared in the methods that have both. The methods disagree on it if two put it in opposite orders, each by more than any stated margin, and it's otherwise too close to tell if one is within that margin. Signs are counted likewise. A percentage is null where the mean size is within the margin. Agreement between methods doesn't show that they're right.", "quantities": [{"quantity": "the formation energy of charge 0, in eV, with atoms exchanged with their elements", "methods_and_checks": ["Plane-wave PAW DFT, with waves that fade out about a cutoff of 510 eV and end at 561, the one k-point (¼, ¼, ¼) and 0.01 eV of Gaussian smearing. The meta-GGA r²SCAN and the screened hybrid HSE06 each relaxed all the atoms, at a fixed lattice. Each cell is a periodic stack of 200 to 350 atoms or so, and a charge's images are corrected for in a model of layered dielectrics. Each charge has the lowest form that a search found near that site with the charge kept at the defect. Where a level lies outside the stack's gap, one of its charges is only metastable, and may lie several eV over a form that gives its carrier to the bands. A layer's band edges are calculated apart, in the same functional on a k-mesh, and lined up by the potential at its inner atoms. They are the bulk material's, and lack a thin layer's confinement, though a monolayer's are those of the lone sheet. A crystal's have r²SCAN's shift from spin–orbit coupling, which nothing else has, and a glass's lie in the tails of its bands. Against 10 measured levels of dangling bonds at Si and SiC under SiO₂, HSE06 was 0.58 eV off on average (28% of the gap). That failed our check, as it did no better between like cases than predicting no change. On Si its +1/0 levels were on average 0.31 eV too low (28%), and its 0/−1 levels 0.13 eV too high (12%). On SiC those of a C adatom over a second-layer C, which may not be the measured centre, were 2.01 eV too high (62%). Against 46 measured levels of main-group defects in bulk crystals, placed in the middle of such stacks' channels, HSE06 gave a value for 43, and was 0.13 eV off on average (7% of the gap). That missed our marks, but beat predicting no change between like cases. Against 24 measured levels of transition metals placed likewise, HSE06 was 0.18 eV off on average (13% of the gap). That passed our check. Against 9 measured levels in insulators, which are less surely assigned, HSE06 gave a value for 7, and was 0.54 eV off on average (8% of the insulator's calculated gap), mostly too low. That missed our marks, but beat predicting no change between like cases. Against 36 measured valence offsets at insulators, HSE06 was 0.73 eV off on average (36% of their size), mostly too low. That missed our marks, but beat predicting no change between like cases. HSE06's isotropic hyperfine couplings were a median of 22% from 9 measured ones. That missed our marks, but beat predicting no change between like cases."], "members": [{"member": "4.7 Å into the amorphous HfO₂ from interface 1, amorphous InGaZn₄O₇ under amorphous HfO₂ (started beside O72)", "note": "Its own record counts from the other face of amorphous InGaZn₄O₇, whose edge differs by +0.03 eV in HSE06.", "HSE06": 2.83, "HISS": 2.97}, {"member": "6.4 Å into the amorphous InGaZn₄O₇ from interface 2, amorphous InGaZn₄O₇ over amorphous HfO₂ (started beside O102)", "note": "In charge 0 the atoms ended in different forms in HSE06 and r²SCAN, so part of their difference is one of structure.", "HSE06": 2.63, "HISS": 2.69, "r²SCAN": 2.44}], "agreement": {"margin": 0.05, "all methods": {"on_each_member's_sign": {"agree": 2, "disagree": 0}, "on_each_pair's_order": {"agree": 1, "disagree": 0}}, "HISS against HSE06": {"on_each_member's_sign": {"agree": 2, "disagree": 0}, "on_each_pair's_order": {"agree": 1, "disagree": 0}, "mean_difference": 0.1, "mean_absolute_difference_as_percent_of_the_mean_size": 3.7, "mean_absolute_difference_in_changes_between_members_as_percent_of_their_mean_size": 40.0}}}, {"quantity": "the level 0/−1, in eV over the valence edge of amorphous InGaZn₄O₇", "methods_and_checks": ["Plane-wave PAW DFT, with waves that fade out about a cutoff of 510 eV and end at 561, the one k-point (¼, ¼, ¼) and 0.01 eV of Gaussian smearing. The meta-GGA r²SCAN and the screened hybrid HSE06 each relaxed all the atoms, at a fixed lattice. Each cell is a periodic stack of 200 to 350 atoms or so, and a charge's images are corrected for in a model of layered dielectrics. Each charge has the lowest form that a search found near that site with the charge kept at the defect. Where a level lies outside the stack's gap, one of its charges is only metastable, and may lie several eV over a form that gives its carrier to the bands. A layer's band edges are calculated apart, in the same functional on a k-mesh, and lined up by the potential at its inner atoms. They are the bulk material's, and lack a thin layer's confinement, though a monolayer's are those of the lone sheet. A crystal's have r²SCAN's shift from spin–orbit coupling, which nothing else has, and a glass's lie in the tails of its bands. Against 10 measured levels of dangling bonds at Si and SiC under SiO₂, HSE06 was 0.58 eV off on average (28% of the gap). That failed our check, as it did no better between like cases than predicting no change. On Si its +1/0 levels were on average 0.31 eV too low (28%), and its 0/−1 levels 0.13 eV too high (12%). On SiC those of a C adatom over a second-layer C, which may not be the measured centre, were 2.01 eV too high (62%). Against 46 measured levels of main-group defects in bulk crystals, placed in the middle of such stacks' channels, HSE06 gave a value for 43, and was 0.13 eV off on average (7% of the gap). That missed our marks, but beat predicting no change between like cases. Against 24 measured levels of transition metals placed likewise, HSE06 was 0.18 eV off on average (13% of the gap). That passed our check. Against 9 measured levels in insulators, which are less surely assigned, HSE06 gave a value for 7, and was 0.54 eV off on average (8% of the insulator's calculated gap), mostly too low. That missed our marks, but beat predicting no change between like cases. Against 36 measured valence offsets at insulators, HSE06 was 0.73 eV off on average (36% of their size), mostly too low. That missed our marks, but beat predicting no change between like cases. HSE06's isotropic hyperfine couplings were a median of 22% from 9 measured ones. That missed our marks, but beat predicting no change between like cases."], "members": [{"member": "in charge 0, 4.7 Å into the amorphous HfO₂ from interface 1, amorphous InGaZn₄O₇ under amorphous HfO₂; in charge −1, 4.7 Å into the amorphous HfO₂ from interface 1, amorphous InGaZn₄O₇ under amorphous HfO₂ (started beside O72)", "note": "In HSE06 these two charges are never the lowest together. Its own record counts from the other face of amorphous InGaZn₄O₇, whose edge differs by +0.03 eV in HSE06.", "HSE06": 1.28, "HISS": 1.7, "TASK": 0.21}, {"member": "in charge 0, 6.4 Å into the amorphous InGaZn₄O₇ from interface 2, amorphous InGaZn₄O₇ over amorphous HfO₂; in charge −1, 6.1 Å into the amorphous InGaZn₄O₇ from interface 2, amorphous InGaZn₄O₇ over amorphous HfO₂ (started beside O102)", "note": "In HSE06 these two charges are never the lowest together. In charge 0 the atoms ended in different forms in HSE06 and r²SCAN, so part of their difference is one of structure.", "HSE06": 1.62, "HISS": 2.12, "TASK": 0.68, "r²SCAN": 0.87}], "agreement": {"margin": 0.05, "HISS against HSE06": {"on_each_member's_sign": {"agree": 2, "disagree": 0}, "on_each_pair's_order": {"agree": 1, "disagree": 0}, "mean_difference": 0.46, "mean_absolute_difference_as_percent_of_the_mean_size": 31.7, "mean_absolute_difference_in_changes_between_members_as_percent_of_their_mean_size": 23.5}, "TASK against HSE06": {"on_each_member's_sign": {"agree": 2, "disagree": 0}, "on_each_pair's_order": {"agree": 1, "disagree": 0}, "mean_difference": -1.01, "mean_absolute_difference_as_percent_of_the_mean_size": 69.3, "mean_absolute_difference_in_changes_between_members_as_percent_of_their_mean_size": 38.2}}}, {"quantity": "the level +1/0, in eV over the valence edge of amorphous InGaZn₄O₇", "methods_and_checks": ["Plane-wave PAW DFT, with waves that fade out about a cutoff of 510 eV and end at 561, the one k-point (¼, ¼, ¼) and 0.01 eV of Gaussian smearing. The meta-GGA r²SCAN and the screened hybrid HSE06 each relaxed all the atoms, at a fixed lattice. Each cell is a periodic stack of 200 to 350 atoms or so, and a charge's images are corrected for in a model of layered dielectrics. Each charge has the lowest form that a search found near that site with the charge kept at the defect. Where a level lies outside the stack's gap, one of its charges is only metastable, and may lie several eV over a form that gives its carrier to the bands. A layer's band edges are calculated apart, in the same functional on a k-mesh, and lined up by the potential at its inner atoms. They are the bulk material's, and lack a thin layer's confinement, though a monolayer's are those of the lone sheet. A crystal's have r²SCAN's shift from spin–orbit coupling, which nothing else has, and a glass's lie in the tails of its bands. Against 10 measured levels of dangling bonds at Si and SiC under SiO₂, HSE06 was 0.58 eV off on average (28% of the gap). That failed our check, as it did no better between like cases than predicting no change. On Si its +1/0 levels were on average 0.31 eV too low (28%), and its 0/−1 levels 0.13 eV too high (12%). On SiC those of a C adatom over a second-layer C, which may not be the measured centre, were 2.01 eV too high (62%). Against 46 measured levels of main-group defects in bulk crystals, placed in the middle of such stacks' channels, HSE06 gave a value for 43, and was 0.13 eV off on average (7% of the gap). That missed our marks, but beat predicting no change between like cases. Against 24 measured levels of transition metals placed likewise, HSE06 was 0.18 eV off on average (13% of the gap). That passed our check. Against 9 measured levels in insulators, which are less surely assigned, HSE06 gave a value for 7, and was 0.54 eV off on average (8% of the insulator's calculated gap), mostly too low. That missed our marks, but beat predicting no change between like cases. Against 36 measured valence offsets at insulators, HSE06 was 0.73 eV off on average (36% of their size), mostly too low. That missed our marks, but beat predicting no change between like cases. HSE06's isotropic hyperfine couplings were a median of 22% from 9 measured ones. That missed our marks, but beat predicting no change between like cases."], "members": [{"member": "in charge +1, 4.8 Å into the amorphous HfO₂ from interface 1, amorphous InGaZn₄O₇ under amorphous HfO₂; in charge 0, 4.7 Å into the amorphous HfO₂ from interface 1, amorphous InGaZn₄O₇ under amorphous HfO₂ (started beside O72)", "note": "In HSE06 these two charges are never the lowest together. Its own record counts from the other face of amorphous InGaZn₄O₇, whose edge differs by +0.03 eV in HSE06.", "HSE06": 6.75, "HISS": 7.54, "TASK": 6.21}, {"member": "in charge +1, 6.3 Å into the amorphous InGaZn₄O₇ from interface 2, amorphous InGaZn₄O₇ over amorphous HfO₂; in charge 0, 6.4 Å into the amorphous InGaZn₄O₇ from interface 2, amorphous InGaZn₄O₇ over amorphous HfO₂ (started beside O102)", "note": "In HSE06 these two charges are never the lowest together. In charge 0 the atoms ended in different forms in HSE06 and r²SCAN, so part of their difference is one of structure.", "HSE06": 5.51, "HISS": 6.15, "TASK": 4.89, "r²SCAN": 4.35}], "agreement": {"margin": 0.05, "HISS against HSE06": {"on_each_member's_sign": {"agree": 2, "disagree": 0}, "on_each_pair's_order": {"agree": 1, "disagree": 0}, "mean_difference": 0.715, "mean_absolute_difference_as_percent_of_the_mean_size": 11.7, "mean_absolute_difference_in_changes_between_members_as_percent_of_their_mean_size": 12.1}, "TASK against HSE06": {"on_each_member's_sign": {"agree": 2, "disagree": 0}, "on_each_pair's_order": {"agree": 1, "disagree": 0}, "mean_difference": -0.58, "mean_absolute_difference_as_percent_of_the_mean_size": 9.5, "mean_absolute_difference_in_changes_between_members_as_percent_of_their_mean_size": 6.5}}}, {"quantity": "the formation energy of charge −1, in eV, with atoms exchanged with their elements and the Fermi level at the valence edge of amorphous InGaZn₄O₇", "methods_and_checks": ["Plane-wave PAW DFT, with waves that fade out about a cutoff of 510 eV and end at 561, the one k-point (¼, ¼, ¼) and 0.01 eV of Gaussian smearing. The meta-GGA r²SCAN and the screened hybrid HSE06 each relaxed all the atoms, at a fixed lattice. Each cell is a periodic stack of 200 to 350 atoms or so, and a charge's images are corrected for in a model of layered dielectrics. Each charge has the lowest form that a search found near that site with the charge kept at the defect. Where a level lies outside the stack's gap, one of its charges is only metastable, and may lie several eV over a form that gives its carrier to the bands. A layer's band edges are calculated apart, in the same functional on a k-mesh, and lined up by the potential at its inner atoms. They are the bulk material's, and lack a thin layer's confinement, though a monolayer's are those of the lone sheet. A crystal's have r²SCAN's shift from spin–orbit coupling, which nothing else has, and a glass's lie in the tails of its bands. Against 10 measured levels of dangling bonds at Si and SiC under SiO₂, HSE06 was 0.58 eV off on average (28% of the gap). That failed our check, as it did no better between like cases than predicting no change. On Si its +1/0 levels were on average 0.31 eV too low (28%), and its 0/−1 levels 0.13 eV too high (12%). On SiC those of a C adatom over a second-layer C, which may not be the measured centre, were 2.01 eV too high (62%). Against 46 measured levels of main-group defects in bulk crystals, placed in the middle of such stacks' channels, HSE06 gave a value for 43, and was 0.13 eV off on average (7% of the gap). That missed our marks, but beat predicting no change between like cases. Against 24 measured levels of transition metals placed likewise, HSE06 was 0.18 eV off on average (13% of the gap). That passed our check. Against 9 measured levels in insulators, which are less surely assigned, HSE06 gave a value for 7, and was 0.54 eV off on average (8% of the insulator's calculated gap), mostly too low. That missed our marks, but beat predicting no change between like cases. Against 36 measured valence offsets at insulators, HSE06 was 0.73 eV off on average (36% of their size), mostly too low. That missed our marks, but beat predicting no change between like cases. HSE06's isotropic hyperfine couplings were a median of 22% from 9 measured ones. That missed our marks, but beat predicting no change between like cases."], "members": [{"member": "4.7 Å into the amorphous HfO₂ from interface 1, amorphous InGaZn₄O₇ under amorphous HfO₂ (started beside O72)", "note": "Its own record counts from the other face of amorphous InGaZn₄O₇, whose edge differs by +0.03 eV in HSE06.", "HSE06": 4.11, "HISS": 4.67, "r²SCAN": 3.22}, {"member": "0.0 Å into the amorphous InGaZn₄O₇ from interface 2, amorphous InGaZn₄O₇ over amorphous HfO₂ (started beside O188)", "HSE06": 4.24, "HISS": 4.78, "r²SCAN": 3.27}, {"member": "2.8 Å into the amorphous InGaZn₄O₇ from interface 2, amorphous InGaZn₄O₇ over amorphous HfO₂ (started beside O108)", "HSE06": 3.44, "HISS": 3.95, "r²SCAN": 2.49}, {"member": "2.8 Å into the amorphous InGaZn₄O₇ from interface 2, amorphous InGaZn₄O₇ over amorphous HfO₂ (started beside O257)", "HSE06": 3.45, "HISS": 3.95, "r²SCAN": 2.49}, {"member": "2.8 Å into the amorphous InGaZn₄O₇ from interface 2, amorphous InGaZn₄O₇ over amorphous HfO₂ (started beside O249)", "HSE06": 3.45, "HISS": 3.95, "r²SCAN": 2.49}, {"member": "4.1 Å into the amorphous InGaZn₄O₇ from interface 2, amorphous InGaZn₄O₇ over amorphous HfO₂ (started beside O193)", "HSE06": 3.84, "HISS": 4.39, "r²SCAN": 2.84}, {"member": "4.5 Å into the amorphous InGaZn₄O₇ from interface 2, amorphous InGaZn₄O₇ over amorphous HfO₂ (started beside O209)", "HSE06": 3.16, "HISS": 3.65, "r²SCAN": 2.19}, {"member": "6.1 Å into the amorphous InGaZn₄O₇ from interface 2, amorphous InGaZn₄O₇ over amorphous HfO₂ (started beside O102)", "note": "In charge 0 the atoms ended in different forms in HSE06 and r²SCAN, so part of their difference is one of structure.", "HSE06": 4.25, "HISS": 4.81, "r²SCAN": 3.31}], "agreement": {"margin": 0.05, "all methods": {"on_each_member's_sign": {"agree": 8, "disagree": 0}, "on_each_pair's_order": {"agree": 23, "disagree": 0, "too_close_to_tell": 5}}, "HISS against HSE06": {"on_each_member's_sign": {"agree": 8, "disagree": 0}, "on_each_pair's_order": {"agree": 24, "disagree": 0, "too_close_to_tell": 4}, "mean_difference": 0.526, "mean_absolute_difference_as_percent_of_the_mean_size": 14.1, "mean_absolute_difference_in_changes_between_members_as_percent_of_their_mean_size": 6.9}, "r²SCAN against HSE06": {"on_each_member's_sign": {"agree": 8, "disagree": 0}, "on_each_pair's_order": {"agree": 23, "disagree": 0, "too_close_to_tell": 5}, "mean_difference": -0.955, "mean_absolute_difference_as_percent_of_the_mean_size": 25.5, "mean_absolute_difference_in_changes_between_members_as_percent_of_their_mean_size": 7.0}}}, {"quantity": "the level +1/−1, in eV over the valence edge of amorphous InGaZn₄O₇", "methods_and_checks": ["Plane-wave PAW DFT, with waves that fade out about a cutoff of 510 eV and end at 561, the one k-point (¼, ¼, ¼) and 0.01 eV of Gaussian smearing. The meta-GGA r²SCAN and the screened hybrid HSE06 each relaxed all the atoms, at a fixed lattice. Each cell is a periodic stack of 200 to 350 atoms or so, and a charge's images are corrected for in a model of layered dielectrics. Each charge has the lowest form that a search found near that site with the charge kept at the defect. Where a level lies outside the stack's gap, one of its charges is only metastable, and may lie several eV over a form that gives its carrier to the bands. A layer's band edges are calculated apart, in the same functional on a k-mesh, and lined up by the potential at its inner atoms. They are the bulk material's, and lack a thin layer's confinement, though a monolayer's are those of the lone sheet. A crystal's have r²SCAN's shift from spin–orbit coupling, which nothing else has, and a glass's lie in the tails of its bands. Against 10 measured levels of dangling bonds at Si and SiC under SiO₂, HSE06 was 0.58 eV off on average (28% of the gap). That failed our check, as it did no better between like cases than predicting no change. On Si its +1/0 levels were on average 0.31 eV too low (28%), and its 0/−1 levels 0.13 eV too high (12%). On SiC those of a C adatom over a second-layer C, which may not be the measured centre, were 2.01 eV too high (62%). Against 46 measured levels of main-group defects in bulk crystals, placed in the middle of such stacks' channels, HSE06 gave a value for 43, and was 0.13 eV off on average (7% of the gap). That missed our marks, but beat predicting no change between like cases. Against 24 measured levels of transition metals placed likewise, HSE06 was 0.18 eV off on average (13% of the gap). That passed our check. Against 9 measured levels in insulators, which are less surely assigned, HSE06 gave a value for 7, and was 0.54 eV off on average (8% of the insulator's calculated gap), mostly too low. That missed our marks, but beat predicting no change between like cases. Against 36 measured valence offsets at insulators, HSE06 was 0.73 eV off on average (36% of their size), mostly too low. That missed our marks, but beat predicting no change between like cases. HSE06's isotropic hyperfine couplings were a median of 22% from 9 measured ones. That missed our marks, but beat predicting no change between like cases."], "members": [{"member": "in charge +1, 4.8 Å into the amorphous HfO₂ from interface 1, amorphous InGaZn₄O₇ under amorphous HfO₂; in charge −1, 4.7 Å into the amorphous HfO₂ from interface 1, amorphous InGaZn₄O₇ under amorphous HfO₂ (started beside O72)", "note": "Its own record counts from the other face of amorphous InGaZn₄O₇, whose edge differs by +0.03 eV in HSE06.", "HSE06": 4.01, "HISS": 4.62, "TASK": 3.21, "r²SCAN": 3.07}, {"member": "in charge +1, 1.6 Å into the amorphous InGaZn₄O₇ from interface 2, amorphous InGaZn₄O₇ over amorphous HfO₂; in charge −1, 0.0 Å into the amorphous InGaZn₄O₇ from interface 2, amorphous InGaZn₄O₇ over amorphous HfO₂ (started beside O188)", "HSE06": 3.78, "HISS": 4.32, "TASK": 2.96, "r²SCAN": 2.8}, {"member": "in charge +1, 0.7 Å into the amorphous HfO₂ from interface 2, amorphous InGaZn₄O₇ over amorphous HfO₂; in charge −1, 2.8 Å into the amorphous InGaZn₄O₇ from interface 2, amorphous InGaZn₄O₇ over amorphous HfO₂ (started beside O108)", "HSE06": 3.55, "HISS": 4.09, "TASK": 2.76, "r²SCAN": 2.59}, {"member": "in charge +1, 0.7 Å into the amorphous HfO₂ from interface 2, amorphous InGaZn₄O₇ over amorphous HfO₂; in charge −1, 2.8 Å into the amorphous InGaZn₄O₇ from interface 2, amorphous InGaZn₄O₇ over amorphous HfO₂ (started beside O249)", "HSE06": 3.55, "HISS": 4.1, "TASK": 2.76, "r²SCAN": 2.59}, {"member": "in charge +1, 0.7 Å into the amorphous HfO₂ from interface 2, amorphous InGaZn₄O₇ over amorphous HfO₂; in charge −1, 2.8 Å into the amorphous InGaZn₄O₇ from interface 2, amorphous InGaZn₄O₇ over amorphous HfO₂ (started beside O257)", "HSE06": 3.55, "HISS": 4.1, "TASK": 2.76, "r²SCAN": 2.59}, {"member": "in charge +1, 0.5 Å into the amorphous InGaZn₄O₇ from interface 2, amorphous InGaZn₄O₇ over amorphous HfO₂; in charge −1, 4.5 Å into the amorphous InGaZn₄O₇ from interface 2, amorphous InGaZn₄O₇ over amorphous HfO₂ (started beside O209)", "HSE06": 3.32, "HISS": 3.85, "TASK": 2.38, "r²SCAN": 2.35}, {"member": "in charge +1, 3.9 Å into the amorphous InGaZn₄O₇ from interface 2, amorphous InGaZn₄O₇ over amorphous HfO₂; in charge −1, 4.1 Å into the amorphous InGaZn₄O₇ from interface 2, amorphous InGaZn₄O₇ over amorphous HfO₂ (started beside O193)", "HSE06": 3.54, "HISS": 4.1, "TASK": 2.73, "r²SCAN": 2.56}, {"member": "in charge +1, 6.3 Å into the amorphous InGaZn₄O₇ from interface 2, amorphous InGaZn₄O₇ over amorphous HfO₂; in charge −1, 6.1 Å into the amorphous InGaZn₄O₇ from interface 2, amorphous InGaZn₄O₇ over amorphous HfO₂ (started beside O102)", "note": "In charge 0 the atoms ended in different forms in HSE06 and r²SCAN, so part of their difference is one of structure.", "HSE06": 3.57, "HISS": 4.13, "TASK": 2.78, "r²SCAN": 2.61}], "agreement": {"margin": 0.05, "HISS against HSE06": {"on_each_member's_sign": {"agree": 8, "disagree": 0}, "on_each_pair's_order": {"agree": 18, "disagree": 0, "too_close_to_tell": 10}, "mean_difference": 0.555, "mean_absolute_difference_as_percent_of_the_mean_size": 15.4, "mean_absolute_difference_in_changes_between_members_as_percent_of_their_mean_size": 11.8}, "TASK against HSE06": {"on_each_member's_sign": {"agree": 8, "disagree": 0}, "on_each_pair's_order": {"agree": 18, "disagree": 0, "too_close_to_tell": 10}, "mean_difference": -0.816, "mean_absolute_difference_as_percent_of_the_mean_size": 22.6, "mean_absolute_difference_in_changes_between_members_as_percent_of_their_mean_size": 20.9}, "r²SCAN against HSE06": {"on_each_member's_sign": {"agree": 8, "disagree": 0}, "on_each_pair's_order": {"agree": 18, "disagree": 0, "too_close_to_tell": 10}, "mean_difference": -0.964, "mean_absolute_difference_as_percent_of_the_mean_size": 26.7, "mean_absolute_difference_in_changes_between_members_as_percent_of_their_mean_size": 6.7}}}, {"quantity": "the formation energy of charge +1, in eV, with atoms exchanged with their elements and the Fermi level at the valence edge of amorphous InGaZn₄O₇", "methods_and_checks": ["Plane-wave PAW DFT, with waves that fade out about a cutoff of 510 eV and end at 561, the one k-point (¼, ¼, ¼) and 0.01 eV of Gaussian smearing. The meta-GGA r²SCAN and the screened hybrid HSE06 each relaxed all the atoms, at a fixed lattice. Each cell is a periodic stack of 200 to 350 atoms or so, and a charge's images are corrected for in a model of layered dielectrics. Each charge has the lowest form that a search found near that site with the charge kept at the defect. Where a level lies outside the stack's gap, one of its charges is only metastable, and may lie several eV over a form that gives its carrier to the bands. A layer's band edges are calculated apart, in the same functional on a k-mesh, and lined up by the potential at its inner atoms. They are the bulk material's, and lack a thin layer's confinement, though a monolayer's are those of the lone sheet. A crystal's have r²SCAN's shift from spin–orbit coupling, which nothing else has, and a glass's lie in the tails of its bands. Against 10 measured levels of dangling bonds at Si and SiC under SiO₂, HSE06 was 0.58 eV off on average (28% of the gap). That failed our check, as it did no better between like cases than predicting no change. On Si its +1/0 levels were on average 0.31 eV too low (28%), and its 0/−1 levels 0.13 eV too high (12%). On SiC those of a C adatom over a second-layer C, which may not be the measured centre, were 2.01 eV too high (62%). Against 46 measured levels of main-group defects in bulk crystals, placed in the middle of such stacks' channels, HSE06 gave a value for 43, and was 0.13 eV off on average (7% of the gap). That missed our marks, but beat predicting no change between like cases. Against 24 measured levels of transition metals placed likewise, HSE06 was 0.18 eV off on average (13% of the gap). That passed our check. Against 9 measured levels in insulators, which are less surely assigned, HSE06 gave a value for 7, and was 0.54 eV off on average (8% of the insulator's calculated gap), mostly too low. That missed our marks, but beat predicting no change between like cases. Against 36 measured valence offsets at insulators, HSE06 was 0.73 eV off on average (36% of their size), mostly too low. That missed our marks, but beat predicting no change between like cases. HSE06's isotropic hyperfine couplings were a median of 22% from 9 measured ones. That missed our marks, but beat predicting no change between like cases."], "members": [{"member": "4.8 Å into the amorphous HfO₂ from interface 1, amorphous InGaZn₄O₇ under amorphous HfO₂ (started beside O72)", "note": "Its own record counts from the other face of amorphous InGaZn₄O₇, whose edge differs by +0.03 eV in HSE06.", "HSE06": -3.92, "HISS": -4.57, "r²SCAN": -2.92}, {"member": "0.7 Å into the amorphous HfO₂ from interface 2, amorphous InGaZn₄O₇ over amorphous HfO₂ (started beside O249)", "HSE06": -3.65, "HISS": -4.24, "r²SCAN": -2.69}, {"member": "0.7 Å into the amorphous HfO₂ from interface 2, amorphous InGaZn₄O₇ over amorphous HfO₂ (started beside O108)", "HSE06": -3.66, "HISS": -4.24, "r²SCAN": -2.69}, {"member": "0.7 Å into the amorphous HfO₂ from interface 2, amorphous InGaZn₄O₇ over amorphous HfO₂ (started beside O257)", "HSE06": -3.66, "HISS": -4.24, "r²SCAN": -2.69}, {"member": "0.5 Å into the amorphous InGaZn₄O₇ from interface 2, amorphous InGaZn₄O₇ over amorphous HfO₂ (started beside O209)", "HSE06": -3.47, "HISS": -4.05, "r²SCAN": -2.51}, {"member": "1.6 Å into the amorphous InGaZn₄O₇ from interface 2, amorphous InGaZn₄O₇ over amorphous HfO₂ (started beside O188)", "HSE06": -3.31, "HISS": -3.86, "r²SCAN": -2.33}, {"member": "3.9 Å into the amorphous InGaZn₄O₇ from interface 2, amorphous InGaZn₄O₇ over amorphous HfO₂ (started beside O193)", "HSE06": -3.25, "HISS": -3.82, "r²SCAN": -2.29}, {"member": "6.3 Å into the amorphous InGaZn₄O₇ from interface 2, amorphous InGaZn₄O₇ over amorphous HfO₂ (started beside O102)", "note": "In charge 0 the atoms ended in different forms in HSE06 and r²SCAN, so part of their difference is one of structure.", "HSE06": -2.89, "HISS": -3.46, "r²SCAN": -1.91}], "agreement": {"margin": 0.05, "all methods": {"on_each_member's_sign": {"agree": 8, "disagree": 0}, "on_each_pair's_order": {"agree": 24, "disagree": 0, "too_close_to_tell": 4}}, "HISS against HSE06": {"on_each_member's_sign": {"agree": 8, "disagree": 0}, "on_each_pair's_order": {"agree": 24, "disagree": 0, "too_close_to_tell": 4}, "mean_difference": -0.584, "mean_absolute_difference_as_percent_of_the_mean_size": 16.8, "mean_absolute_difference_in_changes_between_members_as_percent_of_their_mean_size": 7.9}, "r²SCAN against HSE06": {"on_each_member's_sign": {"agree": 8, "disagree": 0}, "on_each_pair's_order": {"agree": 24, "disagree": 0, "too_close_to_tell": 4}, "mean_difference": 0.973, "mean_absolute_difference_as_percent_of_the_mean_size": 28.0, "mean_absolute_difference_in_changes_between_members_as_percent_of_their_mean_size": 4.2}}}]}